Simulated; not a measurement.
{"formula": "Tl2Te2Se3", "space_group": "C2/m", "property": "Bader charges", "method": {"name": "r²SCAN+rVV10, with Bader's analysis of the density", "program": "our DFT code", "known_error": "In our tests on over 100 crystals, our DFT code's and VASP's mean charges of an element differed by 0.01 e in the median, and by about 0.3 e at most, in perchlorates, where our DFT code's match a calculation with all the electrons."}, "notes": ["Sites are numbered by element in the order of the structure's list, and are given only where an element's atoms differ by 0.05 e or more.", "A Bader charge is not an oxidation state: in a salt it's usually smaller, and in an alloy it also counts how the atoms share the space.", "Our own script averages the atoms' charges, and gives any maximum of the density on a bond between two like atoms of a non-metal or metalloid to those atoms.", "Electrons between the atoms, as in an electride, count as an atom's unless the density has a maximum there.", "The values leave out spin–orbit coupling."], "structure": {"cell": {"a": 13.952, "b": 4.843, "c": 6.403, "beta": 91.16}, "sites": [["Tl", "4i", 0.3946, 0, 0.2195], ["Te", "4i", 0.1357, 0, 0.3286], ["Se", "2a", 0, 0, 0], ["Se", "4i", 0.2965, 0, 0.7631]], "relaxed_in": "r²SCAN+rVV10", "starting_structure": "a calculated one from the Alexandria database"}, "values": {"mean_charges_e": {"Tl": 0.55, "Te": 0.23, "Se": -0.52}, "charges_of_unlike_sites_e": {"Se1": -0.57, "Se2": -0.49}, "mean_basin_volumes_Å3": {"Tl": 30.9, "Te": 32.8, "Se": 29.6}}, "ground_state": {"method": "r²SCAN+rVV10", "program": "our DFT code", "energy_above_hull_meV_per_atom": 73, "magnetic_order": "none"}, "run_times": {"this_property": ["Our DFT code, r²SCAN+rVV10 single point with Bader charges (7 atoms, 432 k-points): 18 s on 16 vCPUs (Intel Xeon)."]}}